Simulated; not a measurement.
{"formula": "Ta5V5Ga6", "space_group": "Pm", "property": "relaxed structure and formation energy", "method": {"name": "r²SCAN", "program": "dft", "known_error": "On magnetic metals in our tests, it missed measured formation enthalpies by 0.08 eV per atom and volumes by 2% on average. Its competing phases and elements may have used any of our builds. Put on one zero, their energies agreed within 0.13 meV per atom in nine of ten, but about one magnetic run in fifty ended in another state."}, "notes": ["A learned potential took the relaxation's first steps, and DFT finished it. No distortion of lower symmetry was looked for, except any that an order of spins or orbitals brings, so the crystal may be unstable against one.", "The values with spin–orbit coupling rest on a further run, with no atom moved and the spins started along c. All the others leave it out.", "The hull is built from a list of measured and predicted phases of these elements, in the same method. Most of those were relaxed by a learned potential and then loosely by DFT, which in a few left the potential's cell as it was.", "In our tests the cohesive energies of 22 transition metals missed by 0.4 eV per atom on average, and a compound carries its elements' errors in proportion.", "The states at the Fermi level are averaged over about 0.1 eV.", "A label such as Ta1 counts that element's sites, in the structure's order.", "The formation energy is relative to bcc Ta, bcc V and α-Ga.", "r²SCAN can give a metal moments that are too large, or that the real one lacks, and can choose the wrong order."], "structure": {"cell": {"a": 7.323, "b": 4.978, "c": 7.596, "beta": 118.59}, "sites": [["Ta", "1a", 0, 0, 0], ["Ta", "1a", 0.2115, 0, 0.7573], ["Ta", "1a", 0.4568, 0, 0.2455], ["Ta", "1b", 0.1973, 0.5, 0.2493], ["Ta", "1b", 0.4059, 0.5, 0.0005], ["V", "1b", 0.9462, 0.5, 0.7517], ["V", "2c", 0.5335, 0.2499, 0.6671], ["V", "2c", 0.8675, 0.2493, 0.3276], ["Ga", "1a", 0.2044, 0, 0.4027], ["Ga", "1a", 0.6203, 0, 0.9988], ["Ga", "1a", 0.8042, 0, 0.5991], ["Ga", "1b", 0.1933, 0.5, 0.6001], ["Ga", "1b", 0.6088, 0.5, 0.408], ["Ga", "1b", 0.7907, 0.5, 0.995]], "relaxed_in": "r²SCAN", "before_relaxation": {"source": "a guess, made by putting other elements into another crystal's structure, and relaxing or resizing it with learned potentials", "space_group": "Amm2", "cell": {"a": 4.99, "b": 12.77, "c": 7.606}, "sites": [["Ta", "2a", 0, 0, 0], ["Ta", "4d", 0, 0.113, 0.3598], ["Ta", "4e", 0.5, 0.115, 0.1351], ["V", "2b", 0.5, 0, 0.5007], ["V", "8f", 0.2497, 0.1678, 0.7512], ["Ga", "2a", 0, 0, 0.6519], ["Ga", "2b", 0.5, 0, 0.8389], ["Ga", "4d", 0, 0.2058, 0.0432], ["Ga", "4e", 0.5, 0.2, 0.4562]]}}, "values": {"formation_energy_eV_per_atom": -0.312, "energy_above_hull_meV_per_atom": 15, "cohesive_energy_eV_per_atom": 5.32, "band_gap_eV": 0.0, "states_at_fermi_level_per_eV_per_atom": 0.7, "unenhanced_sommerfeld_coefficient_mJ_per_K2_per_mol_of_atoms": 1.64, "density_g_per_cm3": 10.78, "volume_Å3_per_atom": 15.2, "magnetic_order": "antiferromagnetic", "kind_of_order_is_decided_in_this_method": true, "net_moment_μB_per_formula_unit": 0.0, "formation_energy_with_spin_orbit_eV_per_atom": -0.314, "band_gap_with_spin_orbit_eV": 0.0, "states_at_fermi_level_with_spin_orbit_per_eV_per_atom": 0.7, "dimensions_of_bonding": 3, "is_polar": true, "nearest_neighbours_Å": {"V–V": 2.48, "V–Ga": 2.57, "Ta–Ga": 2.63}, "neighbours": {"Ta1": "5 Ga at 2.67 to 2.91 Å, 4 Ta (1 at 2.92, 1 at 2.95 and 2 at 3.04 Å) and 6 V (2 at 3.03, 2 at 3.31 and 2 at 3.37 Å)", "Ta2": "5 Ga at 2.63 to 2.74 Å, 4 Ta (1 at 2.92, 2 at 3.02 and 1 at 3.26 Å) and 6 V (2 at 3.02, 2 at 3.15 and 2 at 3.27 Å)", "Ta3": "5 Ga at 2.64 to 2.76 Å, 6 Ta at 2.95 to 3.26 Å and 4 V (2 at 3.03 and 2 at 3.22 Å)", "Ta4": "5 Ga (2 at 2.66, 1 at 2.68 and 2 at 2.74 Å), 5 Ta (1 at 2.94, 2 at 3.04 and 2 at 3.14 Å) and 5 V (2 at 3.02, 2 at 3.19 and 1 at 3.32 Å)", "Ta5": "5 Ga at 2.67 to 2.95 Å, 5 Ta (1 at 2.94 and 4 at 3.02 Å) and 5 V (1 at 2.97 and 4 at 3.33 Å)", "V1": "5 Ga at 2.57 to 2.73 Å, 6 Ta at 2.97 to 3.32 Å and 4 V (2 at 3.04 and 2 at 3.24 Å)", "V2": "3 V (2 at 2.49 and 1 at 3.04 Å), 6 Ga (1 at 2.59, 3 at 2.60 and 2 at 2.61 Å) and 5 Ta at 3.02 to 3.37 Å", "V3": "3 V (1 at 2.48, 1 at 2.50 and 1 at 3.24 Å), 6 Ga at 2.57 to 2.63 Å and 5 Ta at 3.02 to 3.33 Å", "Ga1 and Ga2": "4 V at 2.57 to 2.60 Å, 5 Ta at 2.64 to 2.95 Å and 2 Ga at 2.79 to 2.93 Å", "Ga3": "6 V (2 at 2.59, 2 at 2.63 and 2 at 2.73 Å), 3 Ta (1 at 2.63 and 2 at 2.67 Å) and 2 Ga at 2.89 Å", "Ga4, Ga5 and Ga6": "5 V at 2.57 to 2.63 Å, 4 Ta at 2.66 to 2.91 Å and 2 Ga at 2.79 to 2.93 Å"}, "lowest_mixture_of_other_formulas": [{"formula": "Ta3Ga2", "space_group": "P4/mbm", "share_of_atoms": 0.521, "formation_energy_eV_per_atom": -0.364, "structure_is_from": "the Materials Project"}, {"formula": "V3Ga", "space_group": "Fm-3m", "share_of_atoms": 0.292, "formation_energy_eV_per_atom": -0.278, "structure_is_from": "our own calculations"}, {"formula": "VGa", "space_group": "P4/mmm", "share_of_atoms": 0.188, "formation_energy_eV_per_atom": -0.301, "structure_is_by_analogy": true}], "energy_above_that_mixture_meV_per_atom": 15}, "notes_on_the_results": {"notes": ["The crystal's relaxation began in space group Amm2 with 16 atoms in the primitive cell, and didn't keep that symmetry.", "Another structure of this formula, one built by analogy with a form of Ta₅V₅Ge₆, in space group Amm2, lies 7 meV per atom above the crystal."]}, "run_times": {"relaxation_and_ground_state": ["The learned potential PET-OMat, first guess at the structure, which DFT may not use (16 atoms): 8 s on 4 vCPUs (AMD EPYC).", "r²SCAN single point, 2 runs (16 atoms): 17 s (144 k-points, light settings) and 27 s (45 k-points, spin-polarised) on 4 vCPUs (AMD EPYC).", "r²SCAN single point, 12 runs (spin-polarised): from 16 s (16 atoms, 144 k-points, light settings) to 2.2 min (32 atoms, 180 k-points) on 16 vCPUs (AMD EPYC), summing to 10 min.", "r²SCAN relaxation, 3 runs (spin-polarised): from 99 s (32 atoms, 75 k-points, 5 steps) to 3.3 min (32 atoms, 75 k-points, 9 steps) on 16 vCPUs (AMD EPYC), summing to 6.6 min.", "r²SCAN single point with band energies (32 atoms, 180 k-points, bands at 172 k-points, spin-polarised): 5.4 min on 16 vCPUs (AMD EPYC).", "r²SCAN single point with density of states (32 atoms, 45 k-points, 360-point k-mesh for the density of states, spin-polarised): 1.9 min on 16 vCPUs (AMD EPYC).", "r²SCAN+SOC single point with density of states (32 atoms, 45 k-points, 360-point k-mesh for the density of states): 4.4 min on 16 vCPUs (AMD EPYC).", "Together these used 7.7 vCPU-hours."]}}